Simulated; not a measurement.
{"formula": "Al2TeS2", "space_group": "I4_1md", "property": "electronic permittivity and Born charges", "method": {"name": "HSE06 perturbation theory, with the ions held, on the structure from r²SCAN+rVV10", "program": "dft", "known_error": "In our tests of HSE06 on 19 crystals without moments, the electronic permittivity was typically 2% from the measured one, and at worst 35% too low."}, "notes": ["The indices and the reflectance, at normal incidence, hold well below the gap and above the vibrations, and the polarisability is by Clausius and Mossotti's relation. A single permittivity is a mean over directions, and the single index and the reflectance follow from the mean electronic permittivity. The principal indices are listed lowest first, and the birefringence is their spread.", "Tensors have x along a and y in the plane of a and b, and a Born tensor is that of the atom at its site's listed position, with a row for each direction of the field.", "The structure's stability wasn't tested in HSE06.", "The values leave out spin–orbit coupling.", "The remaining notes are on the crystal's structure and ground state.", "The gap in r²SCAN+rVV10 is typically 20 to 30% too narrow, by our tests."], "values": {"electronic_permittivity": 5.14, "refractive_index": 2.27, "principal_refractive_indices": [2.235, 2.284, 2.284], "birefringence": 0.048, "reflectance_below_the_gap": 0.151, "electronic_polarisability_Å3_per_formula_unit": 17.4, "electronic_permittivity_tensor": [[5.22, 0, 0], [0, 5.22, 0], [0, 0, 5.0]], "born_charges_e": [{"site": "Al", "mean": 2.4, "tensor": [[1.75, 0, 0], [0, 3.27, 0.13], [0, 0.58, 2.19]]}, {"site": "Te", "mean": -1.26, "tensor": [[-2.07, 0, 0], [0, -0.74, 0], [0, 0, -0.95]]}, {"site": "S", "mean": -1.78, "tensor": [[-2.07, 0, 0], [0, -1.54, -0.39], [0, -0.46, -1.72]]}]}, "structure": {"cell": {"a": 7.061, "c": 10.098}, "sites": [["Al", "8b", 0, 0.2178, 0], ["Te", "4a", 0, 0, 0.5903], ["S", "8b", 0, 0.2592, 0.2234]], "relaxed_in": "r²SCAN+rVV10", "starting_structure": "a calculated one, made by putting other elements into a structure from the Materials Project or the Crystallography Open Database and relaxing it with the learned potential PET-OMat"}, "ground_state": {"method": "r²SCAN+rVV10", "program": "dft", "energy_above_hull_meV_per_atom": 0, "magnetic_order": "none"}, "run_times": {"this_property": ["HSE06 single point (10 atoms, 2×2×2 k-mesh): 7 s on 16 vCPUs (AMD EPYC).", "HSE06 DFPT permittivity and Born charges with their ground state (10 atoms, 2×2×2 k-mesh, 4×4×4 k-mesh for the field's response in a reduced basis, 96-point k-mesh for the sum of the electric susceptibility, 2×2×2 k-mesh for the exact exchange in that response): 11 min on 16 vCPUs (AMD EPYC).", "Together these used 2.9 vCPU-hours."]}}